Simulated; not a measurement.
{"fragment": "SiI2N(C(CH3)(NCH3))(CH3)", "formula": "SiC4H9N2I2", "face": "NiSi(010)", "about": "Part of a network of reactions for the thermal atomic layer deposition of NiSi on itself. The slab was cut from the crystal at rev-vdW-DF2's lattice (a = 5.156, b = 3.364, c = 5.600 Å), and is 6.7 Å thick, with its lowest 40% of atoms held and Ni and Si outermost. In rev-vdW-DF2 its surface energy is 16% above that of the lowest face that was tried, (111), at chemical potentials midway between those of the film's equilibria with its two neighbouring solids. In rev-vdW-DF2's tests of this slab with Cl, CO and an adatom, a finer k-mesh than the energies' moved an energy of adsorption by up to 0.01 eV (0.9%), a wider cell (where the site was the same) by 0.05 eV (3.9%), and more held layers by 0.03 eV (2.3%), where the percentages are of those energies' mean size. Large adsorbates in the wide cell also shift the top atoms sideways, by up to 0.5 Å, which those tests don't cover. ", "method": "Plane-wave PAW DFT. rev-vdW-DF2 made the structures and vibrations, from starts that learned potentials proposed, and r²SCAN+rVV10, optB88-vdW and RPBE are single points on those structures. optB88-vdW is close kin to rev-vdW-DF2, so their agreement shows little, and RPBE has no dispersion, so it binds large fragments too weakly. A star marks what is adsorbed. Each fragment is alone in its cell on a clean face, where a film that grows is crowded and rough. Energies are electronic, with no zero-point energy unless they say so. The slab is Ni40Si40, with its lowest 32 atoms held, in a cell of 1.16 nm² by 25 Å, with a dipole correction. Its k-mesh is 2×2 shifted for structures and 3×3 shifted for energies, which are extrapolated from a Gaussian smearing of 0.2 eV. Each energy had a search for lower electronic states. rev-vdW-DF2's also tested for a magnet, and the other methods have spin only where it found one. Free molecules and solids were relaxed in rev-vdW-DF2 too, in cells and meshes of their own, and each method has one cutoff for them and the slab. Atoms count as bonded within 1.22 times the sum of their covalent radii plus 0.1 Å, and hollows of different stacking aren't told apart. Wavenumbers are with the slab held still, so by the reduced mass the stretch of a bond to one of its atoms is too low, by up to about half where that atom is much the lighter.", "search": "The learned potential PET-MAD relaxed 112 starts, which were made by docking it at random sites. It then tried 96 changes to the lowest. Another learned potential relaxed 144 more starts. DFT relaxed 5 of the proposed structures.", "known_errors": ["Against 9 binding energies of H, O and small molecules on Ru, Rh and Ir, derived from measurements, the mean absolute error was 0.33 eV (29% of the mean size) in rev-vdW-DF2, 0.49 (43%) in r²SCAN+rVV10, 0.33 (29%) in optB88-vdW and 0.29 (25%) in RPBE. In rev-vdW-DF2, all of them were too strong. RPBE's error is mostly that of NH₃ and two alkanes, which it binds too weakly or not at all. In rev-vdW-DF2, 7 differences between them of over 0.2 eV (0.61 on average) were 25% off, and 100% had the right sign. So rev-vdW-DF2 missed our pass mark (0.2 eV and 25%, with differences under 50% off and 85% right in sign). Trends between faces are barely tested. No measured case had a halogen, a precursor or a large ligand, or was on Mo or a compound.", "A random 75 early fragments were searched again, about three times as hard and from another seed. In rev-vdW-DF2 that found a state over 0.1 eV lower (3% of a mean formation energy) in 6 of them, by at most 0.8 eV. The larger ones among them had had about 50 to 65 starts on PET-MAD, where later ones have 112."], "first_starts_that_became_something_else_on_PET-MAD": {"SiIN(C(CH3)(NCH3))(CH3)* + I*": 47, "SiN(C(CH3)(NCH3))(CH3)* + 2 I*": 11, "[CH3][N]1[C]2([CH3])[N]([CH3])[Si]12[I]* + I*": 7, "cyclo[C(CH3)N(CH3)SiIN(CH3)]* + I*": 4, "others": 11}, "formation_energy_eV": {"reaction": "4 CH4(g) + 2 NH3(g) + SiH4(g) + 2 HI(g) → SiI2N(C(CH3)(NCH3))(CH3)* + 9.5 H2(g)", "rev-vdW-DF2": -0.18, "r²SCAN+rVV10": -0.01, "optB88-vdW": -0.29, "RPBE": 3.32, "range": "3.61 eV, 380% of their mean size (0.28 eV without RPBE)", "signs": "differ, but only by RPBE's"}, "in_rev-vdW-DF2": {"bonded": "N to 1 Si; C to 1 Si; N to 1 Ni; Si to 2 Ni; I to 1 Si", "bonds_to_the_slab_Å": {"N5–Si(s)": [1.76], "C6–Si(s)": [1.98], "N11–Ni(s)": [2.19], "Si16–Ni(s)": [2.21, 2.62], "I17–Si(s)": [2.73]}, "own_bonds_Å": {"C1–N5": 1.47, "N5–C6": 1.45, "C6–C7": 1.52, "C6–N11": 1.56, "N11–C12": 1.47, "N11–Si16": 1.8, "Si16–I17": 2.82, "Si16–I18": 2.55}, "bader_charge_e": -1.45, "bader_charges_e": {"C1": 0.32, "N5": -1.4, "C6": 0.03, "C7": 0.01, "N11": -1.34, "C12": 0.31, "Si16": 1.31, "I17": -0.34, "I18": -0.45}, "work_function_eV": {"clean": 5.01, "with_it": 4.6}, "d_band_centre_of_the_bonded_atoms_when_clean_eV": -1.77, "largest_move_of_a_slab_atom_Å": 0.19, "poses_and_their_eV_above_it_on_the_structures_mesh": [["N to 1 Si; C to 1 Si; N to 1 Ni; Si to 2 Ni; I to 1 Si", 0.0], ["N to 1 Si; C to 1 Si; Si to 1 Si; I to 1 Ni", 0.06], ["N to 1 Si; C to 1 Si; N to 1 Ni; Si to 2 Ni and 1 Si; I to 1 Ni", 0.17], ["N to 1 Si; Si to 2 Ni; I to 1 Ni", 0.22], ["N to 1 Si; C to 1 Si; Si to 1 Ni and 1 Si; I to 1 Ni", 0.28]], "structure_Å": "C1 0.00 0.00 2.74; H2 -0.58 0.16 3.67; H3 0.77 -0.77 2.93; H4 0.52 0.94 2.52; N5 -0.86 -0.35 1.60; C6 -1.82 -1.42 1.76; C7 -1.39 -2.44 2.81; H8 -0.36 -2.78 2.59; H9 -1.41 -2.03 3.84; H10 -2.04 -3.32 2.80; N11 -3.23 -0.82 2.06; C12 -3.20 0.25 3.06; H13 -2.92 -0.14 4.06; H14 -4.20 0.71 3.14; H15 -2.50 1.03 2.75; Si16 -4.56 -2.02 1.96; I17 -6.74 -0.30 2.42; I18 -4.83 -3.17 4.22; Si(s) -0.35 0.29 0.05; Si(s) -2.29 -2.16 -0.01; Ni(s) -3.86 -0.44 -0.01; Ni(s) -4.48 -3.04 0.00; Si(s) -5.93 0.46 -0.07"}, "run_times": ["a search for a fragment's poses with the learned potential PET-MAD (98 atoms): 1,334 s on 16 vCPUs (Intel Xeon).", "relaxations with a learned potential, and not DFT (98 atoms): 29 s on one shared H100.", "rev-vdW-DF2 relaxation of a slab, 6 runs (80 to 98 atoms): 40 to 443 s each on 16 vCPUs (AMD EPYC, Intel Xeon).", "rev-vdW-DF2 single point on a slab, with a search for lower electronic states, 4 runs (80 to 98 atoms): 38 to 545 s each on 16 vCPUs (AMD EPYC, Intel Xeon).", "r²SCAN+rVV10 single point on a slab, with a search for lower electronic states, 2 runs (80 to 98 atoms): 303 to 477 s each on 16 vCPUs (AMD EPYC, Intel Xeon).", "optB88-vdW single point on a slab, with a search for lower electronic states, 2 runs (80 to 98 atoms): 35 to 121 s each on 16 vCPUs (AMD EPYC, Intel Xeon).", "RPBE single point on a slab, with a search for lower electronic states, 2 runs (80 to 98 atoms): 28 to 139 s each on 16 vCPUs (AMD EPYC, Intel Xeon).", "rev-vdW-DF2 force constants of an adsorbate by finite differences in the DFT code, 3 runs (98 atoms): 571 to 1,311 s each on 16 vCPUs (AMD EPYC, Intel Xeon)."]}